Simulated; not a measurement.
{"formula": "Pd8SnSb2", "space_group": "Cm", "property": "plasma frequency and Fermi velocity", "method": {"name": "r²SCAN", "program": "The DFT code and BoltzTraP2 26.3.1", "known_error": "In our tests on 28 metals, its plasma frequencies missed the measured ones by 13% in the median and were mostly too high, most of all in the magnets Fe and FeSn, at 1.7 and 2.6 times the measured."}, "notes": ["BoltzTraP2 interpolated the bands from 844 irreducible k-points. The sums over the Fermi surface are at 300 K, without spin–orbit coupling. The plasma frequency is Drude's, unscreened. All electrons are taken to have one mean free path λ, which isn't calculated. Correlations that make electrons heavier are left out."], "values": {"plasma_frequency_eV": 4.35, "rms_fermi_velocity_1e5_m_per_s": 5.85, "resistivity_times_mean_free_path_1e-16_ohm_m2": 15.9, "lowest_plasma_frequency_eV": 3.42, "highest_plasma_frequency_eV": 4.87, "resistivity_times_mean_free_path_along_best_axis_1e-16_ohm_m2": 12.7, "resistivity_times_mean_free_path_along_worst_axis_1e-16_ohm_m2": 24.5}, "structure": {"cell": {"a": 7.758, "b": 13.012, "c": 4.384, "beta": 123.08}, "sites": [["Pd", "2a", 0, 0, 0], ["Pd", "2a", 0.2952, 0, 0.7749], ["Pd", "4b", 0.1352, 0.3751, 0.0926], ["Pd", "4b", 0.321, 0.1571, 0.2773], ["Pd", "4b", 0.3487, 0.2953, 0.8025], ["Sn", "2a", 0.5912, 0, 0.5514], ["Sb", "4b", 0.0511, 0.1575, 0.5031]], "relaxed_in": "r²SCAN", "starting_structure": "a calculated one from the Alexandria database"}, "ground_state": {"method": "r²SCAN", "program": "dft", "energy_above_hull_meV_per_atom": 32, "magnetic_order": "none"}, "notes_on_the_results": {"notes": ["The plasma frequency is 4.87 eV at 11° from the normal to the ab plane, 4.63 at 11° from a and 3.42 along b, with a root mean square of 4.35. On their own k-mesh, these sums have 0.36 states per eV and atom at the Fermi level.", "The resistivity times λ is 12.7 × 10⁻¹⁶ Ω m² at 5° from the normal to the ab plane, 14.6 at 5° from a and 24.5 along b, with a harmonic mean of 15.9."]}, "run_times": {"this_property": ["r²SCAN single point with band energies, 5 runs (11 atoms, 250 k-points): from 33 s (bands at 118 k-points) to 80 s (bands at 330 k-points) on 16 vCPUs (Intel Xeon), summing to 4.8 min.", "BoltzTraP2, band interpolation and Boltzmann transport, 3 runs (11 atoms, 6 bands): from 4 s (118 irreducible k-points) to 6 s (844 irreducible k-points) on 4 vCPUs (AMD EPYC), summing to 15 s.", "Together these used 78 vCPU-minutes."]}}